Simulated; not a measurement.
{"formula": "CrH2P3O10·2H2O", "space_group": "P2/c", "property": "band gap and magnetic moments under pressure", "method": {"name": "r²SCAN+U+rVV10 (U = 1 eV on Cr), from cells of slightly less and more volume with the shape and atoms relaxed, at 0 K", "program": "dft", "known_error": "In our tests of r²SCAN on nine mostly stiff crystals without moments, the gap's dE/d ln V was on average 1.0 eV from the measured one and its dE/dP 7 meV per GPa, though a soft crystal's error per GPa can be many times that, and those tests say nothing of a magnet's slopes."}, "notes": ["Its molecules, chains or layers are only weakly bound to one another, so the modulus, and any slope per GPa, is rough.", "The remaining notes are on the crystal's structure and ground state.", "In our tests on oxides, the gap in r²SCAN with a U missed measured ones by 0.5 eV on average, and was about as often too wide as too narrow.", "r²SCAN+U+rVV10 can choose the wrong magnetic order, or give one to a crystal that really has none."], "caution": "Some of these results are doubtful; see the notes after them.", "values": {"gap_slope_with_pressure_meV_per_GPa": 45.7, "gap_slope_with_log_volume_eV": -1.38, "least_direct_gap_slope_with_log_volume_eV": -1.47, "log_moment_slope_with_log_volume": 0.01, "hydrostatic_bulk_modulus_GPa": 30.2}, "structure": {"cell": {"a": 7.821, "b": 4.896, "c": 11.789, "beta": 96.15}, "sites": [["Cr", "2a", 0, 0, 0], ["H", "4g", 0.2991, 0.0933, 0.3733], ["H", "4g", 0.4768, 0.0428, 0.8612], ["H", "4g", 0.5037, 0.3791, 0.3645], ["P", "2e", 0, 0.7533, 0.25], ["P", "4g", 0.2276, 0.4914, 0.0967], ["O", "4g", 0.0768, 0.0868, 0.8512], ["O", "4g", 0.1467, 0.3235, 0.5041], ["O", "4g", 0.145, 0.4426, 0.7142], ["O", "4g", 0.2026, 0.1908, 0.0751], ["O", "4g", 0.4104, 0.1229, 0.3464], ["O", "4g", 0.4209, 0.4446, 0.6243]], "relaxed_in": "r²SCAN+U+rVV10 (U = 1 eV on Cr)", "starting_structure": "a calculated one from the Materials Cloud three-dimensional crystals database, as copied in the data set Massive Atomic Diversity"}, "ground_state": {"method": "r²SCAN+U+rVV10", "program": "dft", "energy_above_hull_meV_per_atom": 9, "band_gap_eV": 3.79, "magnetic_order": "ferromagnetic", "kind_of_order_is_decided_in_this_method": false}, "notes_on_the_results": {"notes": ["With 2% less and more volume (steps of 0.02 in ln V), and the shape and atoms relaxed, in the same magnetic order, the pressure changes by +0.64 and −0.56 GPa, which is a bulk modulus of 30.2 GPa. Each 1% of volume changes a by 0.54%, b by 0.30% and c by 0.14%, and the angles too.", "The r²SCAN+U+rVV10 gap changes by +28 meV when squeezed and by −27 meV when stretched, so dE/d ln V is −1.38 eV and dE/dP is 45.7 meV per GPa.", "The least direct gap changes by +30 meV when squeezed and by −29 meV when stretched, so its dE/d ln V is −1.47 eV and its dE/dP is 48.8 meV per GPa.", "The integral of the spin density's size, which is 0.14 μB per atom, changes by −0.02% when squeezed and by +0.02% when stretched, so d ln m/d ln V is 0.01. The net moment doesn't change.", "Its elastic constants didn't settle whether the structure is mechanically stable, and these results are for it with its symmetry kept.", "The remaining notes are on the crystal's structure and ground state.", "The magnetic order is undecided, since the lowest states are too close to rank with confidence.", "The gap depends on the order: in r²SCAN+U+rVV10 and on the same k-points, another state, with opposed spins and no net moment, has a gap that is 0.06 eV wider."]}, "run_times": {"this_property": ["r²SCAN+U+rVV10 relaxation in a fixed cell, 7 runs (44 atoms, 96 k-points, spin-polarised): from 30 s (2 steps) to 2.8 min (8 steps) on 16 vCPUs (AMD EPYC), summing to 12 min.", "r²SCAN+U+rVV10 single point with band energies, 3 runs (44 atoms, 96 k-points, spin-polarised): from 30 s (bands at 32 k-points) to 44 s (bands at 33 k-points) on 16 vCPUs (AMD EPYC), summing to 1.7 min.", "Together these used 3.8 vCPU-hours."]}}